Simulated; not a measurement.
{"material": "amorphous SiO₂/largely crystalline HfO₂ with an oxide layer of 75% Ba and 25% Lu", "family": "dipole layers between amorphous silica and largely crystalline hafnia", "design": {"dopant": "Ba", "codopant": "Lu", "share": 25}, "added_cations_1e14_per_cm2": {"Ba": 5.44, "Lu": 1.81}, "method": "Learned potentials made this structure. NEP89 quenched the two films, and PET-MAD relaxed them, and then, with every mass set to 25 u, melted the middle of the stack at 5000 K, held it at 3200 K for 4.5 ps, cooled it to 1400 K in 9 ps and then to 100 K, and relaxed it. r²SCAN at 500 eV (PAW, Γ point, dipole correction) then relaxed it for up to 12 steps, towards 0.12 eV/Å. Atoms tagged 0 stayed where the potentials put them, and those tagged 2 moved as one body. The undoped stacks' and crystalline oxides' values were calculated beforehand in the DFT code, with the same PAW files. A threshold shift is the vacuum step of a blank, which is the same stack with a layer of HfO₂, less this stack's.", "check_against_measurements": "This method missed its check: for six elements, differences between mean shifts were 0.32 V off, where 0.25 was allowed and predicting no change gives 0.44. That supports a large change's direction, and not its size. The other quantities are unchecked. No measured shift was compared for Ba. No measured shift was compared for Lu.", "limits": "There is no silicon channel, gate metal or fixed charge, and the layer was put at the interface by hand. The potentials have no explicit long-range electrostatics. PET-MAD's energies favour large dipoles more than r²SCAN's do, so it probably exaggerates differences between layers. The slab's free faces can set its gap. The melt's height is fixed by an assumed volume for each oxide, which the added thickness mostly repeats.", "note": "This is one small glass. Its step scatters from glass to glass by 0.6 to 1.2 V, depending on the layer, so only the mean of many is a prediction. A state's shares are as the DFT code divides it among the atoms, and another division would give other shares.", "zero_of_the_shifts": "The blank only adds HfO₂ to HfO₂, which should shift nothing, yet its vacuum step lies 0.26 ± 0.05 V from that of the stack with no layer, for an unknown cause. So the zero of these shifts is unsure by about that much, and those from the blank were mostly more negative than the measured ones.", "threshold_shift_of_all_cells_V": {"mean": -1.091, "standard_error": 0.083, "cells": 128, "mean_from_the_stack_with_no_layer": -0.827}, "r2SCAN": {"vacuum_step_hafnia_less_silica_eV": -0.649, "slab_gap_eV": 3.721, "highest_filled_state_shares": {"O": 0.84, "Si": 0.0, "Hf": 0.01, "Ba": 0.06, "Lu": 0.08}, "lowest_empty_state_shares": {"O": 0.38, "Si": 0.0, "Hf": 0.62, "Ba": 0.0, "Lu": 0.0}, "threshold_shift_V": -1.278, "largest_force_left_eV_per_angstrom": 0.068, "dopants": {"Ba": {"effective_coordination_number": 5.95, "oxygen_bond_angstrom": 2.746, "share_of_its_oxygens_on_Si": 0.64, "share_of_its_oxygens_on_Hf": 0.4}, "Lu": {"effective_coordination_number": 4.79, "oxygen_bond_angstrom": 2.184, "share_of_its_oxygens_on_Si": 0.45, "share_of_its_oxygens_on_Hf": 0.55}}, "Si_O_Si_bridges": 42, "oxygens_on_one_Si": 12, "O_O_bonds": 0}, "structure_from_the_learned_potentials": {"cell_angstrom": [10.5, 10.5, 29.0], "elements": "O O O O Si O O Si Si Si O O Si O O O O Si Si O O O O O Si Si O Si O O O O O Si Si Si O Si Si Si Si O O O O O O Si O O O O O O O O O O Si Si Si O O Si O O Si O O O Si O O O O O Hf O O Hf O O O O Hf O O O O O O O Hf O Hf O Hf O O Hf O O Hf Hf Hf Hf O Hf Hf O O Hf O O Hf O O O O O O Hf Hf O Hf O O O O O Hf Hf Hf O O Hf O Hf O O Hf O O O O Ba Lu O O Ba O Ba O O Ba O Ba O Lu O Ba", "tags": "10110100000110001001000101100101011111111000110110010101111011101001000121111222212212211111221112221112111221121212212121112112121222221221122211111111111111111", "positions_angstrom": [[2.312, 6.386, 10.206], [8.428, 9.501, 7.181], [1.307, 2.393, 9.36], [4.027, 6.104, 12.24], [6.46, 1.243, 5.704], [5.905, 8.884, 18.174], [7.334, 5.438, 5.421], [0.918, 10.482, 6.218], [5.293, 10.36, 7.949], [8.407, 6.592, 5.88], [3.147, 2.494, 5.787], [6.672, 5.086, 13.878], [5.834, 8.94, 10.336], [2.041, 4.934, 5.758], [6.105, 4.55, 7.671], [6.341, 0.931, 7.297], [5.231, 10.256, 9.546], [0.314, 2.493, 8.031], [7.405, 8.448, 7.876], [1.501, 10.335, 9.891], [0.814, 1.424, 6.941], [8.409, 8.034, 5.049], [5.873, 8.886, 7.488], [4.656, 5.246, 9.828], [0.693, 5.272, 6.625], [6.778, 2.784, 10.5], [6.308, 2.858, 11.99], [3.574, 0.929, 5.833], [9.287, 2.164, 8.424], [7.946, 3.943, 10.138], [3.861, 0.274, 7.308], [5.506, 2.832, 9.464], [2.281, 0.068, 5.32], [0.484, 9.461, 8.983], [2.588, 0.446, 13.361], [10.414, 1.074, 14.773], [8.929, 6.378, 14.154], [0.907, 6.454, 9.443], [9.072, 1.179, 9.706], [8.058, 7.505, 15.099], [1.224, 1.287, 10.609], [7.872, 6.982, 7.372], [10.147, 10.115, 5.27], [5.003, 0.852, 5.034], [6.302, 9.309, 11.798], [0.3, 7.971, 9.597], [0.218, 3.897, 7.29], [7.974, 5.484, 13.103], [7.954, 6.227, 11.59], [9.927, 5.966, 5.854], [1.153, 6.205, 7.853], [2.116, 1.348, 11.944], [7.592, 0.254, 5.044], [10.112, 1.443, 10.955], [3.555, 4.084, 7.798], [7.578, 1.339, 10.246], [4.645, 7.813, 10.301], [8.417, 2.53, 18.283], [8.889, 4.982, 10.932], [6.264, 4.364, 6.039], [3.902, 6.396, 10.696], [9.52, 10.15, 9.319], [9.141, 4.42, 12.498], [4.898, 4.13, 8.712], [7.421, 8.523, 14.071], [6.743, 2.852, 5.59], [3.355, 4.049, 6.172], [10.207, 5.506, 10.123], [0.94, 9.397, 7.422], [4.732, 4.597, 5.484], [8.635, 9.6, 5.572], [7.244, 8.467, 9.512], [4.492, 9.598, 22.15], [8.381, 9.742, 18.29], [0.538, 4.634, 19.726], [8.73, 4.38, 16.345], [9.668, 4.283, 18.169], [7.261, 0.852, 23.91], [1.963, 9.596, 21.944], [0.721, 2.598, 23.532], [7.261, 7.854, 23.922], [0.582, 0.476, 19.533], [7.261, 4.347, 23.916], [4.818, 4.352, 23.958], [4.148, 7.822, 18.168], [4.818, 7.846, 23.961], [4.497, 2.6, 22.145], [7.589, 7.859, 20.064], [5.857, 0.951, 19.505], [5.761, 4.265, 20.302], [3.064, 4.338, 20.346], [9.113, 8.045, 16.22], [5.966, 2.599, 23.539], [9.74, 9.598, 22.153], [2.62, 5.54, 16.252], [9.917, 2.56, 14.541], [6.993, 2.619, 19.762], [4.819, 0.851, 23.961], [7.212, 6.107, 21.961], [5.965, 9.598, 23.542], [1.912, 5.019, 14.512], [5.61, 6.28, 18.588], [9.645, 0.954, 18.258], [0.716, 6.099, 23.535], [1.863, 2.57, 19.718], [7.025, 9.897, 19.834], [3.395, 7.42, 16.215], [3.378, 7.849, 22.43], [5.961, 6.1, 23.542], [8.381, 4.262, 20.263], [8.362, 0.888, 20.311], [8.625, 7.85, 22.443], [10.21, 0.578, 16.36], [7.211, 9.6, 21.957], [4.426, 4.407, 18.711], [4.495, 6.101, 22.142], [10.073, 4.352, 23.963], [8.471, 6.063, 18.443], [2.014, 7.852, 23.908], [2.977, 6.004, 18.351], [9.741, 6.102, 22.149], [1.687, 6.183, 19.907], [7.759, 7.818, 17.782], [0.422, 2.61, 18.244], [3.381, 4.35, 22.427], [6.911, 6.895, 16.104], [3.203, 2.826, 18.304], [1.968, 2.601, 21.944], [2.934, 9.453, 18.028], [2.014, 4.346, 23.901], [7.07, 5.82, 19.946], [3.383, 0.849, 22.427], [8.629, 4.351, 22.442], [10.074, 0.85, 23.961], [9.744, 2.602, 22.149], [0.72, 9.596, 23.534], [0.792, 7.905, 19.572], [8.631, 0.85, 22.439], [2.014, 0.847, 23.898], [2.987, 0.881, 20.338], [1.974, 9.585, 19.803], [1.965, 6.105, 21.948], [10.072, 7.847, 23.966], [7.216, 2.605, 21.955], [4.323, 4.59, 16.452], [4.673, 1.177, 17.02], [10.333, 4.529, 14.936], [9.712, 10.465, 13.84], [4.077, 0.893, 13.738], [4.726, 8.107, 13.646], [2.382, 9.355, 13.331], [1.132, 8.884, 15.717], [6.083, 2.468, 15.265], [3.392, 7.885, 20.203], [4.264, 3.637, 13.377], [0.695, 5.126, 16.903], [8.922, 8.849, 11.974], [6.031, 3.346, 18.033], [6.6, 4.266, 16.077], [1.568, 0.991, 14.571], [7.078, 1.013, 13.599]]}, "structure_after_r2SCAN": {"cell_angstrom": [10.5, 10.5, 29.0], "elements": "O O O O Si O O Si Si Si O O Si O O O O Si Si O O O O O Si Si O Si O O O O O Si Si Si O Si Si Si Si O O O O O O Si O O O O O O O O O O Si Si Si O O Si O O Si O O O Si O O O O O Hf O O Hf O O O O Hf O O O O O O O Hf O Hf O Hf O O Hf O O Hf Hf Hf Hf O Hf Hf O O Hf O O Hf O O O O O O Hf Hf O Hf O O O O O Hf Hf Hf O O Hf O Hf O O Hf O O O O Ba Lu O O Ba O Ba O O Ba O Ba O Lu O Ba", "tags": "10110100000110001001000101100101011111111000110110010101111011101001000121111222212212211111221112221112111221121212212121112112121222221221122211111111111111111", "positions_angstrom": [[2.315, 6.401, 10.186], [8.428, 9.501, 7.181], [1.318, 2.423, 9.342], [4.029, 6.207, 12.212], [6.46, 1.243, 5.704], [5.803, 9.204, 18.018], [7.334, 5.438, 5.421], [0.918, 10.482, 6.218], [5.293, 10.36, 7.949], [8.407, 6.592, 5.88], [3.147, 2.494, 5.787], [6.572, 5.35, 13.756], [5.833, 8.941, 10.307], [2.041, 4.934, 5.758], [6.105, 4.55, 7.671], [6.341, 0.931, 7.297], [5.236, 10.274, 9.538], [0.314, 2.493, 8.031], [7.405, 8.448, 7.876], [1.504, 10.361, 9.885], [0.814, 1.424, 6.941], [8.409, 8.034, 5.049], [5.873, 8.886, 7.488], [4.642, 5.226, 9.843], [0.693, 5.272, 6.625], [6.786, 2.815, 10.492], [6.298, 2.939, 11.97], [3.574, 0.929, 5.833], [9.287, 2.164, 8.424], [7.96, 3.965, 10.122], [3.861, 0.274, 7.308], [5.521, 2.829, 9.442], [2.281, 0.068, 5.32], [0.486, 9.48, 8.986], [2.592, 0.533, 13.32], [10.448, 1.283, 14.684], [8.813, 6.705, 13.97], [0.908, 6.474, 9.437], [9.077, 1.196, 9.712], [7.976, 7.781, 14.997], [1.24, 1.322, 10.59], [7.872, 6.982, 7.372], [10.147, 10.115, 5.27], [5.003, 0.852, 5.034], [6.281, 9.31, 11.766], [0.308, 7.99, 9.589], [0.218, 3.897, 7.29], [7.88, 5.719, 12.989], [7.889, 6.336, 11.426], [9.927, 5.966, 5.854], [1.153, 6.205, 7.853], [2.153, 1.44, 11.902], [7.592, 0.254, 5.044], [10.13, 1.465, 10.943], [3.555, 4.084, 7.798], [7.589, 1.365, 10.267], [4.651, 7.818, 10.189], [8.322, 2.842, 18.108], [8.853, 5.068, 10.884], [6.264, 4.364, 6.039], [3.907, 6.431, 10.661], [9.522, 10.17, 9.311], [9.078, 4.625, 12.494], [4.898, 4.13, 8.712], [7.36, 8.889, 14.061], [6.743, 2.852, 5.59], [3.355, 4.049, 6.172], [10.208, 5.528, 10.106], [0.94, 9.397, 7.422], [4.732, 4.597, 5.484], [8.635, 9.6, 5.572], [7.259, 8.494, 9.5], [4.396, 9.916, 21.993], [8.286, 10.041, 18.128], [0.42, 4.995, 19.533], [8.666, 4.655, 16.119], [9.585, 4.589, 17.967], [7.165, 1.17, 23.753], [1.867, 9.914, 21.787], [0.625, 2.916, 23.375], [7.165, 8.172, 23.764], [0.503, 0.784, 19.397], [7.164, 4.665, 23.759], [4.722, 4.67, 23.801], [4.056, 8.122, 18.016], [4.721, 8.164, 23.804], [4.4, 2.918, 21.988], [7.492, 8.158, 19.89], [5.778, 1.26, 19.358], [5.657, 4.571, 20.158], [2.959, 4.659, 20.19], [9.045, 8.261, 16.124], [5.87, 2.917, 23.382], [9.643, 9.916, 21.996], [2.549, 5.814, 16.09], [10.035, 2.784, 14.401], [6.908, 2.929, 19.605], [4.723, 1.169, 23.804], [7.116, 6.425, 21.804], [5.868, 9.916, 23.385], [1.874, 5.284, 14.342], [5.518, 6.6, 18.442], [9.55, 1.261, 18.139], [0.62, 6.417, 23.378], [1.773, 2.87, 19.566], [6.941, 10.207, 19.675], [3.34, 7.694, 16.071], [3.282, 8.166, 22.273], [5.864, 6.417, 23.385], [8.281, 4.565, 20.123], [8.281, 1.201, 20.144], [8.529, 8.168, 22.286], [10.187, 0.841, 16.269], [7.114, 9.918, 21.8], [4.327, 4.721, 18.571], [4.399, 6.418, 21.985], [9.977, 4.67, 23.806], [8.345, 6.325, 18.271], [1.918, 8.17, 23.751], [2.882, 6.31, 18.187], [9.645, 6.42, 21.992], [1.596, 6.499, 19.752], [7.642, 8.104, 17.656], [0.322, 2.916, 18.118], [3.285, 4.668, 22.27], [6.812, 7.154, 15.96], [3.098, 3.146, 18.148], [1.872, 2.919, 21.787], [2.841, 9.755, 17.858], [1.918, 4.663, 23.744], [6.974, 6.112, 19.8], [3.287, 1.167, 22.27], [8.533, 4.669, 22.285], [9.978, 1.168, 23.804], [9.647, 2.92, 21.992], [0.623, 9.914, 23.377], [0.716, 8.228, 19.397], [8.535, 1.168, 22.282], [1.918, 1.164, 23.741], [2.911, 1.198, 20.172], [1.899, 9.903, 19.647], [1.869, 6.423, 21.791], [9.976, 8.165, 23.808], [7.12, 2.922, 21.798], [4.246, 4.875, 16.296], [4.558, 1.453, 16.91], [10.287, 4.783, 14.73], [9.74, 10.666, 13.768], [4.102, 0.911, 13.699], [4.66, 8.246, 13.623], [2.298, 9.461, 13.268], [1.046, 9.104, 15.695], [5.982, 2.749, 15.137], [3.308, 8.204, 20.046], [4.204, 3.764, 13.306], [0.616, 5.418, 16.717], [8.915, 9.007, 11.961], [5.933, 3.65, 17.895], [6.519, 4.543, 15.953], [1.61, 1.14, 14.53], [6.998, 1.12, 13.628]]}, "run_times": ["melt and quench of 2 cells with the learned potential PET-MAD, 64 runs (161 atoms): 1,954 to 5,116 s each on 4 vCPUs (AMD EPYC, Intel Xeon).", "r²SCAN relaxation, 128 runs (161 atoms): 110 to 1,022 s each on 16 vCPUs (AMD EPYC, Intel Xeon).", "HSE06 single point, 4 runs (161 atoms): 421 to 685 s each on 16 vCPUs (AMD EPYC, Intel Xeon)."]}